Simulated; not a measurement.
{"formula": "Ga3AlN4", "space_group": "Pm", "property": "point defect", "of": {"defect": "Mg on Ga's site", "site": ["Ga", "1a", 0.4994, 0, 0.6653]}, "method": {"name": "HSE06 supercell at one k-point, with the atoms held where r²SCAN left them after a search in PBEsol, and corrected for its size", "program": "VASP 6.6.1, with our DFT code for the band gap and the permittivities, and pydefect 0.10.1 for the correction", "known_error": "Only two deep acceptors' levels were checked, which were 0.06 and 0.13 eV deeper than measured; it binds localised holes less deeply than our study in r²SCAN, by up to 2 eV in the widest gaps."}, "notes": ["Only the nearest neighbours are listed, so longer bonds may be left out.", "The remaining notes are on the crystal's structure and ground state.", "The gap in r²SCAN is typically 20 to 30% too narrow, by our tests."], "caution": "Some of these results are doubtful; see the notes after them.", "values": {"host_band_gap_eV": 3.72, "stable_charges": [0, -1], "further_charges_may_be_stable": true, "transition_levels": [{"charges": "0/-1", "above_valence_band_eV": null, "below_conduction_band_eV": null}]}, "structure": {"cell": {"a": 5.139, "b": 3.163, "c": 5.477, "beta": 90.04}, "sites": [["Ga", "1a", 0, 0, 0], ["Ga", "1a", 0.4994, 0, 0.6653], ["Ga", "1b", 0.0001, 0.5, 0.4964], ["Al", "1b", 0.4987, 0.5, 0.1642], ["N", "1a", 0.3819, 0, 0.0055], ["N", "1a", 0.879, 0, 0.6653], ["N", "1b", 0.3798, 0.5, 0.4909], ["N", "1b", 0.8675, 0.5, 0.1642]], "relaxed_in": "r²SCAN", "starting_structure": "a calculated one from the Materials Project"}, "ground_state": {"method": "r²SCAN", "program": "our DFT code", "energy_above_hull_meV_per_atom": 4, "magnetic_order": "none"}, "notes_on_the_results": {"notes": ["Charges from +1 to −1 were calculated, in a supercell of 64 atoms whose images lie 9.8 Å apart. There, at one mean-value k-point, away from Γ, VASP relaxed eight defect structures with PBEsol, and then, with r²SCAN, the best at each charge that the defect held. A relaxation stops, often at its first step in the second functional, once it is predicted to gain under 4 meV more in the first or 8 meV in the second, and that gain is counted. One that runs out of steps may have up to 50 meV left. The size correction (after Kumagai and Oba) uses a static permittivity of 9.0 to 10.1 by axis. Of three sites it is on the one that is lowest at a charge of −1, by 0.08 and 0.13 eV in PBEsol. Its other charges were started only there, and on another site its levels may differ.", "VASP then ran HSE06 on two of the defect's structures and on the perfect cell, with the atoms held. Those are the states that were stable in r²SCAN or might become so, and the hybrid hasn't tested any other charge. The valence-band top is the perfect cell's highest level, moved by r²SCAN's step from its k-point to the true top, and the gap of 3.7 eV is HSE06's by our DFT code.", "As the Fermi level rises through the gap, the defect's charge goes from 0 to −1. (0/−1) isn't settled: at a charge of 0, the study in r²SCAN, with self-interaction taken out, traps its hole, and the hybrid binds it less than that study does, and by under 0.6 eV if at all, on a structure from that study. It isn't known whether the defect can turn positive.", "Counting from the valence-band top, the study from r²SCAN's energies, in the same gap, has (0/−1) at 0.50 eV. That study's energy at a charge of 0 isn't plain r²SCAN's, whose self-interaction tends to spread a carrier. The trapped hole's energy is taken from its orbital, as calculated in the same structure without that carrier.", "At a charge of −1, it has 4 N at 2.04 Å, where Ga had 4 N at 1.95 Å.", "With self-interaction taken out, the study in r²SCAN traps a hole 0.50 eV from the valence-band top, at a charge of 0. Methods can differ by half an eV or more on such a carrier, even on one structure.", "These further numbers aren't settled. A state at a charge of 0 isn't counted, since a carrier is bound less than in r²SCAN with its self-interaction taken out. If it is counted, then by HSE06's own states, at 0 and −1, (0/−1) lies 0.27 eV above the valence-band top. The energy of so spread a hole depends on the cell. At its one k-point, the perfect crystal's highest filled level lies 0.14 eV below the valence-band top, and the hole gains up to 0.18 eV by exchange with itself.", "No starting structure put a second hole into the first one's distortion, so a state with two may lie lower than any here, which would deepen its level or add one.", "HSE06 often makes so wide a gap too narrow, by a few tenths of an eV or, in the widest, by over 2 eV, so levels may lie further from one edge or both than is given, and one just inside the true gap may be missed.", "The remaining notes are on the crystal's structure and ground state.", "An estimate puts this formula's other structure higher. It rests on a stored DFT result in our DFT code's r²SCAN."]}, "run_times": {"this_property": ["Our DFT code, r²SCAN single point (8 atoms, 90 k-points): 5 s on 4 vCPUs (AMD EPYC 9R45).", "Our DFT code, HSE06 single point with band energies (8 atoms, 108 k-points, bands at 1 k-point): 26 s on 16 vCPUs (Intel Xeon).", "Our DFT code, r²SCAN single point with band energies (8 atoms, 216 k-points, bands at 4 k-points): 6 s on 4 vCPUs (AMD EPYC 9R45).", "Our DFT code, r²SCAN DFPT Γ-point phonons, permittivity and Born charges with their ground state (8 atoms, 168 k-points, further k-points of its own for the field's response): 50 s on 4 vCPUs (Intel Xeon Platinum 8488C).", "pydefect, finite-size charge corrections, 14 runs: 2 to 3 s each on 4 vCPUs, summing to 29 s.", "Its runs, timed or not, include those on the perfect crystal, and the semilocal search for the defect's structures."]}}